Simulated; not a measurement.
{"series": "dissociative adsorption, as the crystal changes (reaction: PH₂C(CH₃)₃(g) → PH₂* + C(CH₃)₃*; face: (001)-2×1; cover of the other sites: H; site: the two atoms of one dimer)", "what_changes": "the crystal", "about": "These values are gathered from the members' own records, and the series may have further members that aren't given here. A pair of members is compared in the methods that have both. The methods disagree on it if two put it in opposite orders, each by more than any stated margin, and it's otherwise too close to tell if one is within that margin. Signs are counted likewise. A percentage is null where the mean size is within the margin. Agreement between methods doesn't show that they're right.", "quantities": [{"quantity": "the adsorption energy, in eV", "methods_and_checks": ["Plane-wave PAW DFT on slabs in the DFT code, with no zero-point terms. A learned potential proposed the structures, r²SCAN+rVV10 converged them, and any other method is a single point on those. This sort of step missed our check against measurements. Against 3 measured activation energies of hydrides' and HCl's sticking on Si(001) and Ge(001), with zero-point terms added and the lowest of our mechanisms for each, r²SCAN+rVV10 was off by 0.33 eV on average (98% of their mean size), and too low in each. On the same structures the error was 0.26 eV (77%) in HSE06-D3(BJ), 0.21 eV (62%) in rev-vdW-DF2, 0.19 eV (57%) in RPBE. An apparent activation energy of sticking is only a rough measure of the saddle's energy from the gas. RPBE has no dispersion term, so can put a state that dispersion binds, as it does a large adsorbed molecule, far too high. The methods' agreement is therefore also counted without it."], "members": [{"member": "Ge, at the two atoms of one dimer (bare Ge and bare Ge)", "r²SCAN+rVV10": -1.51, "HSE06-D3(BJ)": -1.67, "rev-vdW-DF2": -1.3, "RPBE": -0.49}, {"member": "Si, at the two atoms of one dimer (bare Si and bare Si)", "r²SCAN+rVV10": -1.64, "HSE06-D3(BJ)": -1.83, "rev-vdW-DF2": -1.48, "RPBE": -0.59}], "agreement": {"margin": 0.03, "all methods but RPBE": {"on_each_member's_sign": {"agree": 2, "disagree": 0}, "on_each_pair's_order": {"agree": 1, "disagree": 0}}, "all methods": {"on_each_member's_sign": {"agree": 2, "disagree": 0}, "on_each_pair's_order": {"agree": 1, "disagree": 0}}, "HSE06-D3(BJ) against r²SCAN+rVV10": {"on_each_member's_sign": {"agree": 2, "disagree": 0}, "on_each_pair's_order": {"agree": 1, "disagree": 0}, "mean_difference": -0.175, "mean_absolute_difference_as_percent_of_the_mean_size": 11.1, "mean_absolute_difference_in_changes_between_members_as_percent_of_their_mean_size": 23.1}, "rev-vdW-DF2 against r²SCAN+rVV10": {"on_each_member's_sign": {"agree": 2, "disagree": 0}, "on_each_pair's_order": {"agree": 1, "disagree": 0}, "mean_difference": 0.185, "mean_absolute_difference_as_percent_of_the_mean_size": 11.7, "mean_absolute_difference_in_changes_between_members_as_percent_of_their_mean_size": 38.5}, "RPBE against r²SCAN+rVV10": {"on_each_member's_sign": {"agree": 2, "disagree": 0}, "on_each_pair's_order": {"agree": 1, "disagree": 0}, "mean_difference": 1.03, "mean_absolute_difference_as_percent_of_the_mean_size": 65.7, "mean_absolute_difference_in_changes_between_members_as_percent_of_their_mean_size": 23.1}}}, {"quantity": "the reaction energy, in eV", "methods_and_checks": ["Plane-wave PAW DFT on slabs in the DFT code, with no zero-point terms. A learned potential proposed the structures, r²SCAN+rVV10 converged them, and any other method is a single point on those. This sort of step missed our check against measurements. Against 3 measured activation energies of hydrides' and HCl's sticking on Si(001) and Ge(001), with zero-point terms added and the lowest of our mechanisms for each, r²SCAN+rVV10 was off by 0.33 eV on average (98% of their mean size), and too low in each. On the same structures the error was 0.26 eV (77%) in HSE06-D3(BJ), 0.21 eV (62%) in rev-vdW-DF2, 0.19 eV (57%) in RPBE. An apparent activation energy of sticking is only a rough measure of the saddle's energy from the gas. RPBE has no dispersion term, so can put a state that dispersion binds, as it does a large adsorbed molecule, far too high. The methods' agreement is therefore also counted without it."], "members": [{"member": "Ge, at the two atoms of one dimer (bare Ge and bare Ge)", "r²SCAN+rVV10": -2.06, "HSE06-D3(BJ)": -2.22, "rev-vdW-DF2": -1.65, "RPBE": -0.74}, {"member": "Si, at the two atoms of one dimer (bare Si and bare Si)", "r²SCAN+rVV10": -2.79, "HSE06-D3(BJ)": -2.95, "rev-vdW-DF2": -2.56, "RPBE": -1.52}], "agreement": {"margin": 0.03, "all methods but RPBE": {"on_each_member's_sign": {"agree": 2, "disagree": 0}, "on_each_pair's_order": {"agree": 1, "disagree": 0}}, "all methods": {"on_each_member's_sign": {"agree": 2, "disagree": 0}, "on_each_pair's_order": {"agree": 1, "disagree": 0}}, "HSE06-D3(BJ) against r²SCAN+rVV10": {"on_each_member's_sign": {"agree": 2, "disagree": 0}, "on_each_pair's_order": {"agree": 1, "disagree": 0}, "mean_difference": -0.16, "mean_absolute_difference_as_percent_of_the_mean_size": 6.6, "mean_absolute_difference_in_changes_between_members_as_percent_of_their_mean_size": 0.0}, "rev-vdW-DF2 against r²SCAN+rVV10": {"on_each_member's_sign": {"agree": 2, "disagree": 0}, "on_each_pair's_order": {"agree": 1, "disagree": 0}, "mean_difference": 0.32, "mean_absolute_difference_as_percent_of_the_mean_size": 13.2, "mean_absolute_difference_in_changes_between_members_as_percent_of_their_mean_size": 24.7}, "RPBE against r²SCAN+rVV10": {"on_each_member's_sign": {"agree": 2, "disagree": 0}, "on_each_pair's_order": {"agree": 1, "disagree": 0}, "mean_difference": 1.29, "mean_absolute_difference_as_percent_of_the_mean_size": 53.4, "mean_absolute_difference_in_changes_between_members_as_percent_of_their_mean_size": 6.8}}}]}